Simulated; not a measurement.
{"title": "A molecule breaks one of its bonds on a bare surface (the etchant: SF₆; the surface: bare cubic TaN(100), distorted)", "sort": "a molecule breaks one of its bonds on a bare surface", "series": [{"series": "A molecule breaks one of its bonds on a bare surface (the surface: bare cubic TaN(100), distorted)", "what_changes": "the etchant", "here": "SF₆"}, {"series": "A molecule breaks one of its bonds on a bare surface (the etchant: SF₆)", "what_changes": "the surface and its site", "here": "bare cubic TaN(100), distorted"}], "method": "The structures were to be converged with r²SCAN+rVV10 on a slab, in the DFT code, after any search for them with a learned potential.", "no_result": "The search hadn't ended after 91 DFT calculations. Nor did the potential find a product that holds together.", "run_times": ["search for the step's paths with the learned potential PET-MAD and D3(BJ) (103 atoms): 2,900 s on 16 vCPUs (AMD EPYC).", "starts for a second search with the learned potential PET-MAD and D3(BJ) (103 atoms): 326 s on 8 vCPUs (AMD EPYC).", "searches for saddles and their ends with a learned potential, and not DFT (103 atoms): 245 s on one shared H100.", "r²SCAN+rVV10 relaxation, with the learned potential PET-MAD choosing the steps (96 atoms): 476 s on 16 vCPUs (Intel Xeon).", "a run of the DFT code that needed more memory (96 atoms): 2,052 s on 16 vCPUs (AMD EPYC).", "r²SCAN+rVV10 single point, with a search for lower electronic states, 3 runs (96 to 103 atoms): 2,134 to 7,403 s each on 32 vCPUs (AMD EPYC, Intel Xeon).", "r²SCAN+rVV10 relaxation of a molecule in the DFT code, with the learned potential PET-MAD choosing the steps (7 atoms): 19 s on 8 vCPUs (AMD EPYC).", "r²SCAN+rVV10 single point of a molecule in the DFT code, with a search for lower electronic states (7 atoms): 17 s on 8 vCPUs (AMD EPYC).", "r²SCAN+rVV10 search for saddles and their ends in the DFT code, with the learned potential PET-MAD choosing the steps (103 atoms): 57,805 s on 32 vCPUs (Intel Xeon 6975P-C).", "r²SCAN+rVV10 relaxation, with the learned potential PET-MAD choosing the steps, 2 runs (103 atoms): 8,446 to 16,639 s each on 32 vCPUs (AMD EPYC, Intel Xeon).", "search for the lowest product with the learned potential PET-MAD and D3(BJ) (103 atoms): 321 s on 16 vCPUs (AMD EPYC)."]}